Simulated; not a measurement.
{"formula": "YScIr2", "space_group": "P4/mmm", "property": "plasma frequency and Fermi velocity", "method": {"name": "r²SCAN", "program": "The DFT code and BoltzTraP2 26.3.1", "known_error": "In our tests on 28 metals, its plasma frequencies missed the measured ones by 13% in the median and were mostly too high, most of all in the magnets Fe and FeSn, at 1.7 and 2.6 times the measured."}, "notes": ["BoltzTraP2 interpolated the bands from 654 irreducible k-points. The sums over the Fermi surface are at 300 K, without spin–orbit coupling. The plasma frequency is Drude's, unscreened. All electrons are taken to have one mean free path λ, which isn't calculated. Correlations that make electrons heavier are left out."], "structure": {"cell": {"a": 3.262, "c": 6.844}, "sites": [["Y", "1a", 0, 0, 0], ["Sc", "1b", 0, 0, 0.5], ["Ir", "2h", 0.5, 0.5, 0.2703]], "relaxed_in": "r²SCAN", "starting_structure": "a calculated one from the Alexandria database"}, "values": {"plasma_frequency_eV": 5.42, "rms_fermi_velocity_1e5_m_per_s": 8.74, "resistivity_times_mean_free_path_1e-16_ohm_m2": 15.5, "lowest_plasma_frequency_eV": 4.69, "highest_plasma_frequency_eV": 6.63, "resistivity_times_mean_free_path_along_best_axis_1e-16_ohm_m2": 9.8, "resistivity_times_mean_free_path_along_worst_axis_1e-16_ohm_m2": 21.9}, "ground_state": {"method": "r²SCAN", "program": "dft", "energy_above_hull_meV_per_atom": 28, "magnetic_order": "none"}, "notes_on_the_results": {"notes": ["The plasma frequency is 4.69 eV in the ab plane and 6.63 along c, with a root mean square of 5.42. On their own k-mesh, these sums have 0.27 states per eV and atom at the Fermi level.", "The resistivity times λ is 21.9 × 10⁻¹⁶ Ω m² in the ab plane and 9.80 along c, with a harmonic mean of 15.5."]}, "run_times": {"this_property": ["r²SCAN single point with band energies, 5 runs (4 atoms, 576 k-points): from 10 s (bands at 105 k-points) to 18 s (bands at 654 k-points) on 4 vCPUs (AMD EPYC), summing to 70 s.", "BoltzTraP2, band interpolation and Boltzmann transport, 3 runs (4 atoms): from 15 s (6 bands, 105 irreducible k-points) to 22 s (7 bands, 654 irreducible k-points) on 4 vCPUs (AMD EPYC), summing to 56 s.", "Together these used 8.4 vCPU-minutes."]}}